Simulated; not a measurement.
{"formula": "LaMgIrIn3", "space_group": "Pmma", "property": "electric field gradients and quadrupole couplings", "method": {"name": "r²SCAN", "program": "dft", "known_error": "These runs use's own PAW data, which differ from the ground state's."}, "notes": ["The gradients are for atoms at rest. Vzz is the tensor's principal value of largest size. A coupling is the size of eQVzz/h, for the isotope's tabulated quadrupole moment Q (Stone, IAEA, INDC(NDS)-0833, 2021). A site's number counts its element's sites in the structure's order.", "Spin–orbit coupling is left out, which can move the gradients at and beside Ir and In. In our tests it moved some heavy elements' by next to nothing, and Bi's in Bi₂Se₃ by over half."], "caution": "Some of these results are doubtful; see the notes after them.", "values": {"sites": {"La": {"Vzz_1e21_V_per_m2": -7.78, "asymmetry": 0.98, "isotope": "139La", "quadrupole_coupling_size_MHz": 38.8, "highest_NQR_line_MHz": 7.45}, "Mg": {"Vzz_1e21_V_per_m2": -3.95, "asymmetry": 0.05, "isotope": "25Mg", "quadrupole_coupling_size_MHz": 19.0, "highest_NQR_line_MHz": 5.7}, "Ir": {"Vzz_1e21_V_per_m2": 6.25, "asymmetry": 0.23, "Vzz_axis": "along c", "isotope": "191Ir", "quadrupole_coupling_size_MHz": 123, "highest_NQR_line_MHz": 62.2}, "In1": {"Vzz_1e21_V_per_m2": -9.51, "asymmetry": 0.86, "isotope": "115In", "quadrupole_coupling_size_MHz": 177, "highest_NQR_line_MHz": 27.7}, "In2": {"Vzz_1e21_V_per_m2": -10.6, "asymmetry": 0.77, "isotope": "115In", "quadrupole_coupling_size_MHz": 199, "highest_NQR_line_MHz": 31.5}}}, "structure": {"cell": {"a": 8.396, "b": 4.392, "c": 7.473}, "sites": [["La", "2e", 0.25, 0, 0.3962], ["Mg", "2a", 0, 0, 0], ["Ir", "2e", 0.25, 0, 0.7918], ["In", "2f", 0.25, 0.5, 0.0505], ["In", "4j", 0.0582, 0.5, 0.6967]], "relaxed_in": "r²SCAN", "starting_structure": "a guess, made by putting other elements into another crystal's structure, and relaxing or resizing it with learned potentials"}, "ground_state": {"method": "r²SCAN", "program": "dft", "energy_above_hull_meV_per_atom": 0, "magnetic_order": "none"}, "notes_on_the_results": {"notes": ["By Löwdin's projections in the DFT code, Ir's d orbitals hold 8.28 electrons, and dxy + dx²−y² − (dxz + dyz)/2 − dz² is 0.00, with z along the axis of Vzz. These counts move charge from anions to cations, so they compare only between sites with like neighbours, and to about 0.03 electron. A positive imbalance makes Vzz more positive, but uneven p orbitals, which aren't counted, often outweigh it.", "The gradient at Ir is less sure than the known error says.", "At La, Mg, In1 and In2, a coarser mesh of k-points may change the gradient by up to a quarter, or by 0.04 × 10²¹ V/m² where it is small.", "Where the asymmetry is near 1, Vzz's sign and axis say little."]}, "run_times": {"this_property": ["r²SCAN single point with electric field gradients (12 atoms, 672 k-points): 2.3 min on 4 vCPUs (Intel Xeon).", "r²SCAN single point with electric field gradients on a coarser k-mesh as a check (12 atoms, 320 k-points): 42 s on 4 vCPUs (Intel Xeon).", "r²SCAN single point (12 atoms, 320 k-points): 15 s on 16 vCPUs (AMD EPYC).", "Together these used 16 vCPU-minutes."]}}